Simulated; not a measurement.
{"formula": "NiPd2Te2", "space_group": "Ibam", "property": "electric field gradients and quadrupole couplings", "method": {"name": "r²SCAN", "program": "our DFT code", "known_error": "In our tests on 74 crystals, 83 quadrupole couplings of various elements lay typically 10% from the measured ones, and within 25% four times in five, though small ones can be far off."}, "notes": ["The gradients are for atoms at rest. Vzz is the tensor's principal value of largest size. A coupling is the size of eQVzz/h, for the isotope's tabulated quadrupole moment Q (Stone, IAEA, INDC(NDS)-0833, 2021).", "Spin–orbit coupling is left out, which can move the gradients at and beside Te. In our tests it moved some heavy elements' by next to nothing, and Bi's in Bi₂Se₃ by over half.", "The gradient at Pd is what is left of large parts that cancel. In our repeats of gradients over 0.3 × 10²¹ V/m² that passed our other checks, our DFT code's and VASP's sizes differed by over a quarter at 3 of 36 sites of Pd and 12 of 55 of Pt.", "The gradient at Ni is less sure than the known error says. In our repeats of gradients over 0.3 × 10²¹ V/m² that passed our other checks, our DFT code's and VASP's sizes differed by over a quarter at 17 of 48 sites of Ni and 12 of 44 of Ir, against 4% of all others."], "caution": "Some of these results are doubtful; see the notes after them.", "values": {"sites": {"Ni": {"Vzz_1e21_V_per_m2": 2.95, "asymmetry": 0.55, "Vzz_axis": "along b", "isotope": "61Ni", "quadrupole_coupling_size_MHz": 11.6, "highest_NQR_line_MHz": 6.06}, "Pd": {"Vzz_1e21_V_per_m2": -2.9, "asymmetry": 0.95, "isotope": "105Pd", "quadrupole_coupling_size_MHz": 46.3, "highest_NQR_line_MHz": 12.3}, "Te": {"Vzz_1e21_V_per_m2": -4.23, "asymmetry": 0.53}}}, "structure": {"cell": {"a": 6.36, "b": 11.462, "c": 5.123}, "sites": [["Ni", "4a", 0, 0, 0.25], ["Pd", "8j", 0.132, 0.3953, 0], ["Te", "8j", 0.2213, 0.1441, 0]], "relaxed_in": "r²SCAN", "starting_structure": "a calculated one from the Materials Project"}, "ground_state": {"method": "r²SCAN", "program": "our DFT code", "energy_above_hull_meV_per_atom": 21, "magnetic_order": "none"}, "notes_on_the_results": {"notes": ["By Löwdin's projections, Ni's d orbitals hold 8.95 electrons, and dxy + dx²−y² − (dxz + dyz)/2 − dz² is +0.06, with z along the axis of Vzz. These counts move charge from anions to cations, so they compare only between sites with like neighbours, and to about 0.03 electron. A positive imbalance makes Vzz more positive, but uneven p orbitals, which aren't counted, often outweigh it.", "At Pd and Te, a coarser mesh of k-points may change the gradient by up to a quarter, or by 0.04 × 10²¹ V/m² where it is small.", "Where the asymmetry is near 1, Vzz's sign and axis say little."]}, "run_times": {"this_property": ["Our DFT code, r²SCAN single point with electric field gradients, 2 runs (10 atoms): 18 s (1,080 k-points) and 30 s (2,400 k-points) on 16 vCPUs (AMD EPYC).", "Our DFT code, r²SCAN single point (10 atoms, 576 k-points): 48 s on 4 vCPUs (AMD EPYC).", "Together these used 16 vCPU-minutes."]}}